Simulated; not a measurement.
{"molecule": "Ti(MeCp)I3", "what": "How triiodo(methylcyclopentadienyl)titanium ionises, takes up an electron and breaks into ions, in the gas", "formula": "C6H7I3Ti", "ligands": {"MeCp": "methylcyclopentadienyl"}, "about": "Each species is calculated as one molecule in vacuum, in its lowest form found. Molecules are chosen to fill series, and some have never been made.", "series": ["The ions of Ti(MeCp)X3, in the gas", "Ions by the loss of MeCp from Ti(MeCp)X3, in the gas", "Ions by the loss of X from Ti(MeCp)X3, in the gas"], "method": {"program": "PySCF 2.15.1, with density fitting. Our own code converges most of its orbitals, by direct minimisation, moves the atoms, and does some of its sums in a faster order.", "structures": "Relaxed in ωB97X-D3(BJ) and def2-TZVP (def2-SVP on C and H past 12 atoms), with core potentials beyond Kr, and with diffuse s and p functions for an anion. Differences of its forces gave the harmonic vibrations. Hirshfeld's charges and spins rest on spherical, spin-restricted Hartree–Fock atoms in their ground configurations, with fractional fillings.", "search": "A neutral's shapes, conformers and spins were searched with the learned potential OrbMol-v2, and then with DFT. Each ion was relaxed in its likely spins, first in def2-SVP, from the neutral's structure, from forms that the potential proposed and, with up to 8 atoms, from stretched and bent ones. It's the lowest form that any start reached, even if its bonds changed. Other isomers weren't searched for, and may lie lower.", "energies": "Differences of single points on those structures, with all electrons and scalar relativity (X2C), in x2c-TZVPPall with diffuse s, p and d functions (on H, x2c-TZVPall with a diffuse s). Each electronic state is the lowest found in ωB97X-D3(BJ), and the other methods start from it. Open shells are unrestricted, and so is a singlet where that was found to lower it. The main method is ωB97M-V, whose VV10 term is added after convergence, and B2GP-PLYP is a double hybrid. Each species has the spin that is lowest in ωB97M-V, unless all three other functionals put another lower. PBE0, and r²SCAN more so, tend to spread a hole or an extra electron too widely, which makes such ions too stable. An anion counts only if it holds its electron, in ωB97M-V and at its own structure, since the energy of one that doesn't depends on the basis.", "shared_terms": "Every method's value includes the same spin–orbit shift, from two-component X2C with Boettger's screening, in a split-valence basis, with 30% exact and 70% non-collinear Slater exchange, whose spin part is scaled where a transition metal's spin would otherwise change. In tests that scaling itself lowered a state by up to 0.14 eV (2% of an ionisation energy), and which states had it isn't recorded. The shift can also miss much of a degenerate level's lowering, which matters most in small radicals of heavy metals. Adiabatic values and thresholds are for 0 K, with the same unscaled zero-point energies. Vertical ones have none. An affinity is positive where the anion lies below the neutral.", "neutrals_whose_search_was_refined_in_PBE0-D3(BJ)_in_dft": ["Ti(MeCp)I3", "TiI3", "MeCp", "Ti(MeCp)I2"]}, "checks_against_measurements": ["On 24 measured vertical ionisation energies of transition metals' compounds (d⁰ and d¹⁰ halides and oxides, metallocenes and two carbonyls), ωB97M-V is off by a mean of 0.22 eV (2.3%), which passes the limit of 5% that was set beforehand, as do its trends. It had no case like this one, so this counts as unchecked.", "On 23 measured adiabatic ionisation energies of transition metals' compounds (small oxides, carbonyls, Cp compounds and three monofluorides), ωB97M-V is off by a mean of 0.22 eV (2.9%), which passes the limit of 5% that was set beforehand, as do its trends. It had no case like this one, so this counts as unchecked.", "On 36 measured adiabatic electron affinities of transition metals' compounds (mostly oxides and carbonyls, with only two halides), ωB97M-V is off by a mean of 0.20 eV (9.8%), which passes the limit of 12% that was set beforehand, as do its trends. It had no case like this one, so this counts as unchecked.", "On 14 measured vertical detachment energies (two thirds of them of metal halides' closed-shell anions), ωB97M-V is off by a mean of 0.13 eV (2.7%), but that is too few to judge. It gave no value for 1 more. Its mean signed error is -2.0%, and its largest is 0.22 eV. Its differences between related molecules are 17% off, and 5 of the 5 that are clearly not zero have the right sign. The other methods' mean errors are PBE0-D3(BJ) 11.1% on 14, r²SCAN-D4 15.0% on 14, B2GP-PLYP-D3(BJ) 5.4% on 14, CCSD(T) 1.2% on 14.", "On 16 measured thresholds of dissociative ionisation (of halomethanes, three hydrides and three carbonyls), ωB97M-V is off by a mean of 0.25 eV (2.1%), which passes the limit of 3% that was set beforehand, as do its trends. It had no case like this one, so this counts as unchecked.", "Vertical affinities and the other thresholds have no check of their own."], "check_of_the_search": "120 of these molecules, of up to 25 atoms, were drawn at random and calculated again from other starts, with twice the search. Of 63 main-group ones, 59 kept their ionisation energies and adiabatic affinity within 0.05 eV (about 0.5% of an ionisation energy), and in 1 a value changed by over 0.2 eV or only one search found the ion. Of 57 with a transition metal, 54 kept their ionisation energies and adiabatic affinity within 0.05 eV (about 0.5% of an ionisation energy), and in none a value changed by over 0.2 eV or only one search found the ion.", "check_in_a_second_code": "Psi4 1.11 repeated ωB97M-V's single points for 56 small molecules drawn at random, from its own first guess and with no search for the electronic state. Of 99 adiabatic ionisation energies and affinities, 88 agree within 0.02 eV (about 0.2% of an ionisation energy, or 1% of an affinity), and 9 differ by over 0.1 eV. In 8 of those Psi4's total energies are the higher, as they would be if it stopped in a higher state. The median difference is 0.3 meV. ", "doubts": ["ωB97X-D3(BJ)'s bonds from iodine to heavy atoms are often 1 to 2% shorter than PBE0-D3(BJ)'s, and probably too short and stiff. We estimate that this lowers every method's vertical affinity and detachment energy by about 0.05 eV for each iodine, and by up to 0.3 eV (10 to 17%) in SnI4.", "For 53 smaller compounds of Ti(IV), ωB97M-V's adiabatic affinities were a median 0.24 eV (14%) above CCSD(T)'s, its covalent bond energies 0.31 eV (8%) below, and its thresholds of attachment 0.37 eV (15%) below. The double hybrid's medians were within about 0.1 eV.", "Some of these results are doubtful; see the notes after them."], "ionisation": {"vertical_ionisation_energy": {"eV": {"ωB97M-V": 8.51, "PBE0-D3(BJ)": 8.21, "r²SCAN-D4": 8.06, "B2GP-PLYP-D3(BJ)": 8.31}, "agreement": "They agree on its sign, and span 0.45 eV (5% of ωB97M-V's).", "of_which_eV": {"spin–orbit": -0.21}}, "adiabatic_ionisation_energy": {"the_ion_is": "rearranged", "eV": {"ωB97M-V": 8.31, "PBE0-D3(BJ)": 8.19, "r²SCAN-D4": 8.22, "B2GP-PLYP-D3(BJ)": 8.27}, "agreement": "They agree on its sign, and span 0.12 eV (1% of ωB97M-V's).", "of_which_eV": {"zero-point": -0.01, "spin–orbit": -0.07}}, "the_ion's_relaxation_from_the_neutral's_structure_in_ωB97M-V_eV": -0.34, "the_orbital_that_is_emptied_in_ωB97M-V": {"percent_on": {"I 5p": 87, "C 2p": 12}, "rms_radius_Å": 2.6, "without_that_electron_it_is_a": "doublet"}, "notes": ["Ti(MeCp)I3⁺ has 1 new I–I contact at a bonding distance (3.15 Å).", "A spectrum is unlikely to show the adiabatic value, since that form is so unlike the neutral, and a barrier may lie between them."]}, "attachment": {"vertical_electron_affinity": {"eV": {"ωB97M-V": 2.39, "PBE0-D3(BJ)": 2.1, "r²SCAN-D4": 1.82, "B2GP-PLYP-D3(BJ)": 1.62}, "agreement": "They agree on its sign, and span 0.77 eV (32% of ωB97M-V's).", "of_which_eV": {"spin–orbit": -0.02}}, "adiabatic_electron_affinity": {"eV": {"ωB97M-V": 2.89, "PBE0-D3(BJ)": 2.56, "r²SCAN-D4": 2.32, "B2GP-PLYP-D3(BJ)": 2.06}, "agreement": "They agree on its sign, and span 0.83 eV (29% of ωB97M-V's).", "of_which_eV": {"zero-point": 0.04, "spin–orbit": -0.03}}, "anion's_vertical_detachment_energy": {"eV": {"ωB97M-V": 2.98, "PBE0-D3(BJ)": 2.64, "r²SCAN-D4": 2.31, "B2GP-PLYP-D3(BJ)": 2.14}, "agreement": "They agree on its sign, and span 0.84 eV (28% of ωB97M-V's).", "of_which_eV": {"spin–orbit": -0.04}}, "the_ion's_relaxation_from_the_neutral's_structure_in_ωB97M-V_eV": -0.46, "the_extra_electron's_orbital_in_the_relaxed_anion_in_ωB97M-V": {"percent_on": {"Ti 3d": 74, "I 5p": 18, "beyond the free atoms' filled and partly filled shells": 5}, "rms_radius_Å": 1.6, "without_that_electron_it_is_a": "singlet"}}, "breaking": {"a_threshold_is": "The least energy that an electron has to bring, for two parts at rest in their lowest forms. An ion can appear later than that, since no barrier or rate of breaking is calculated, and attachment happens only at the molecule's resonances, which aren't calculated either. A negative threshold means that the step gives out energy. To break a bond into neutrals or an ion pair, an electron usually has to excite the molecule first, which can take several eV more than the energy given. Only the breaks that are listed were calculated, and another, such as one within a ligand or the loss of H2 or HX, may need less.", "breaks": [{"parts": [{"species": "TiI3", "name": "titanium triiodide", "spins": {"TiI3": "doublet", "TiI3⁺": "singlet", "TiI3⁻": "triplet"}, "in_ωB97M-V_eV": {"adiabatic ionisation energy": 8.62, "adiabatic electron affinity": 2.84}}, {"species": "MeCp", "name": "methylcyclopentadienyl radical", "spins": {"MeCp": "doublet", "MeCp⁺": "triplet", "MeCp⁻": "singlet"}, "in_ωB97M-V_eV": {"adiabatic ionisation energy": 8.0, "adiabatic electron affinity": 1.6}}], "thresholds": [{"bond dissociation energy at 0 K": "Ti(MeCp)I3 → TiI3 + MeCp", "eV": {"ωB97M-V": 3.16, "PBE0-D3(BJ)": 3.31, "r²SCAN-D4": 3.29, "B2GP-PLYP-D3(BJ)": 3.96}, "agreement": "They agree on its sign, and span 0.80 eV (25% of ωB97M-V's).", "of_which_eV": {"zero-point": -0.18, "spin–orbit": 0.01}}, {"dissociative ionisation": "e⁻ + Ti(MeCp)I3 → TiI3⁺ + MeCp + 2 e⁻", "eV": {"ωB97M-V": 11.78, "PBE0-D3(BJ)": 11.61, "r²SCAN-D4": 11.3, "B2GP-PLYP-D3(BJ)": 11.62}, "agreement": "They agree on its sign, and span 0.48 eV (4% of ωB97M-V's).", "of_which_eV": {"zero-point": -0.17, "spin–orbit": -0.04}, "dissociation_energy_of_Ti(MeCp)I3⁺_into_these_in_ωB97M-V_eV": 3.48}, {"dissociative ionisation": "e⁻ + Ti(MeCp)I3 → TiI3 + MeCp⁺ + 2 e⁻", "eV": {"ωB97M-V": 11.17, "PBE0-D3(BJ)": 11.22, "r²SCAN-D4": 11.14, "B2GP-PLYP-D3(BJ)": 11.83}, "agreement": "They agree on its sign, and span 0.69 eV (6% of ωB97M-V's).", "of_which_eV": {"zero-point": -0.15, "spin–orbit": 0.01}, "dissociation_energy_of_Ti(MeCp)I3⁺_into_these_in_ωB97M-V_eV": 2.86}, {"dissociative attachment": "e⁻ + Ti(MeCp)I3 → TiI3⁻ + MeCp", "eV": {"ωB97M-V": 0.33, "PBE0-D3(BJ)": 0.74, "r²SCAN-D4": 0.95, "B2GP-PLYP-D3(BJ)": 1.53}, "agreement": "They agree on its sign, and span 1.20 eV (364% of ωB97M-V's).", "of_which_eV": {"zero-point": -0.19, "spin–orbit": 0.04}, "dissociation_energy_of_Ti(MeCp)I3⁻_into_these_in_ωB97M-V_eV": 3.22}, {"dissociative attachment": "e⁻ + Ti(MeCp)I3 → TiI3 + MeCp⁻", "eV": {"ωB97M-V": 1.56, "PBE0-D3(BJ)": 1.77, "r²SCAN-D4": 1.79, "B2GP-PLYP-D3(BJ)": 2.3}, "agreement": "They agree on its sign, and span 0.74 eV (47% of ωB97M-V's).", "of_which_eV": {"zero-point": -0.2, "spin–orbit": 0.01}, "dissociation_energy_of_Ti(MeCp)I3⁻_into_these_in_ωB97M-V_eV": 4.45}, {"ion pair": "e⁻ + Ti(MeCp)I3 → TiI3⁻ + MeCp⁺ + e⁻", "eV": {"ωB97M-V": 8.33, "PBE0-D3(BJ)": 8.65, "r²SCAN-D4": 8.79, "B2GP-PLYP-D3(BJ)": 9.41}, "agreement": "They agree on its sign, and span 1.08 eV (13% of ωB97M-V's).", "of_which_eV": {"zero-point": -0.16, "spin–orbit": 0.04}}]}, {"parts": [{"species": "Ti(MeCp)I2", "name": "diiodo(methylcyclopentadienyl)titanium", "spins": {"Ti(MeCp)I2": "doublet", "Ti(MeCp)I2⁺": "singlet", "Ti(MeCp)I2⁻": "triplet"}, "in_ωB97M-V_eV": {"adiabatic ionisation energy": 7.64, "adiabatic electron affinity": 2.03}}, {"species": "I", "name": "iodine atom", "spins": {"I": "doublet", "I⁺": "triplet", "I⁻": "singlet"}, "in_ωB97M-V_eV": {"adiabatic ionisation energy": 10.32, "adiabatic electron affinity": 2.92}}], "thresholds": [{"bond dissociation energy at 0 K": "Ti(MeCp)I3 → Ti(MeCp)I2 + I", "eV": {"ωB97M-V": 1.91, "PBE0-D3(BJ)": 2.27, "r²SCAN-D4": 2.44, "B2GP-PLYP-D3(BJ)": 2.81}, "agreement": "They agree on its sign, and span 0.90 eV (47% of ωB97M-V's).", "of_which_eV": {"zero-point": -0.05, "spin–orbit": -0.27}}, {"dissociative ionisation": "e⁻ + Ti(MeCp)I3 → Ti(MeCp)I2⁺ + I + 2 e⁻", "eV": {"ωB97M-V": 9.55, "PBE0-D3(BJ)": 9.64, "r²SCAN-D4": 9.61, "B2GP-PLYP-D3(BJ)": 9.75}, "agreement": "They agree on its sign, and span 0.20 eV (2% of ωB97M-V's).", "of_which_eV": {"zero-point": -0.04, "spin–orbit": -0.3}, "dissociation_energy_of_Ti(MeCp)I3⁺_into_these_in_ωB97M-V_eV": 1.24}, {"dissociative ionisation": "e⁻ + Ti(MeCp)I3 → Ti(MeCp)I2 + I⁺ + 2 e⁻", "eV": {"ωB97M-V": 12.24, "PBE0-D3(BJ)": 12.63, "r²SCAN-D4": 12.83, "B2GP-PLYP-D3(BJ)": 13.08}, "agreement": "They agree on its sign, and span 0.84 eV (7% of ωB97M-V's).", "of_which_eV": {"zero-point": -0.05, "spin–orbit": -0.48}, "dissociation_energy_of_Ti(MeCp)I3⁺_into_these_in_ωB97M-V_eV": 3.93}, {"dissociative attachment": "e⁻ + Ti(MeCp)I3 → Ti(MeCp)I2⁻ + I", "eV": {"ωB97M-V": -0.12, "PBE0-D3(BJ)": 0.42, "r²SCAN-D4": 0.7, "B2GP-PLYP-D3(BJ)": 1.14}, "agreement": "They disagree on its sign, and span 1.26 eV (1050% of ωB97M-V's).", "of_which_eV": {"zero-point": -0.09, "spin–orbit": -0.25}, "dissociation_energy_of_Ti(MeCp)I3⁻_into_these_in_ωB97M-V_eV": 2.77}, {"dissociative attachment": "e⁻ + Ti(MeCp)I3 → Ti(MeCp)I2 + I⁻", "eV": {"ωB97M-V": -1.01, "PBE0-D3(BJ)": -0.7, "r²SCAN-D4": -0.56, "B2GP-PLYP-D3(BJ)": -0.1}, "agreement": "They agree on its sign, and span 0.91 eV (90% of ωB97M-V's).", "of_which_eV": {"zero-point": -0.05, "spin–orbit": 0.04}, "dissociation_energy_of_Ti(MeCp)I3⁻_into_these_in_ωB97M-V_eV": 1.88}, {"ion pair": "e⁻ + Ti(MeCp)I3 → Ti(MeCp)I2⁺ + I⁻ + e⁻", "eV": {"ωB97M-V": 6.63, "PBE0-D3(BJ)": 6.67, "r²SCAN-D4": 6.61, "B2GP-PLYP-D3(BJ)": 6.84}, "agreement": "They agree on its sign, and span 0.23 eV (3% of ωB97M-V's).", "of_which_eV": {"zero-point": -0.04, "spin–orbit": 0.01}}]}], "notes": ["In ωB97M-V the lowest dissociative ionisation here is e⁻ + Ti(MeCp)I3 → Ti(MeCp)I2⁺ + I + 2 e⁻, at 9.55 eV. It's the lowest in the other methods too.", "In ωB97M-V the lowest dissociative attachment here is e⁻ + Ti(MeCp)I3 → Ti(MeCp)I2 + I⁻, at -1.01 eV. It's the lowest in the other methods too."]}, "structures": [{"species": "Ti(MeCp)I3", "spin": "singlet", "in_ωB97X-D3(BJ)": {"parts": [{"part": "Ti", "count": 1, "Hirshfeld_charge_e": 0.21}, {"part": "MeCp", "count": 1, "distances_Å": {"Ti–C": [2.311, 2.312, 2.325, 2.325, 2.327]}, "Hirshfeld_charge_e": 0.17}, {"part": "I", "count": 3, "distances_Å": {"Ti–I": 2.551}, "Hirshfeld_charge_e": -0.13}], "angles_degrees": {"I–Ti–I": [102, 103], "I–Ti–MeCp": [116]}, "zero_point_energy_eV": 3.178, "atoms_Å": "Ti 0.000 0.000 0.000; C -0.282 2.308 -0.039; C 0.525 1.950 -1.155; C 0.171 2.124 -2.602; C 1.736 1.409 -0.640; C 1.663 1.408 0.773; C 0.411 1.964 1.146; H -1.279 2.740 -0.095; H 0.491 3.119 -2.951; H 0.669 1.364 -3.220; H -0.915 2.038 -2.752; H 2.560 1.027 -1.238; H 2.413 1.010 1.455; H 0.034 2.065 2.162; I 0.143 -1.294 2.193; I -2.493 -0.087 -0.557; I 0.976 -1.635 -1.705"}}, {"species": "Ti(MeCp)I3⁺", "spin": "doublet", "⟨S²⟩_in_ωB97M-V": 0.76, "starts_relaxed": {"by the learned potential": 24, "by DFT": 3}, "in_ωB97X-D3(BJ)": {"parts": [{"part": "Ti", "count": 1, "Hirshfeld_charge_e": 0.26, "Hirshfeld_spin": -0.01}, {"part": "MeCp", "count": 1, "distances_Å": {"Ti–C": [2.277, 2.278, 2.299, 2.299, 2.341]}, "Hirshfeld_charge_e": 0.38, "Hirshfeld_spin": 0.02}, {"part": "I", "count": 1, "distances_Å": {"Ti–I": 2.483}, "Hirshfeld_charge_e": 0.04, "Hirshfeld_spin": 0.01}, {"part": "I", "count": 2, "distances_Å": {"Ti–I": 2.613}, "Hirshfeld_charge_e": 0.16, "Hirshfeld_spin": 0.49}], "angles_degrees": {"I–Ti–I": [74, 107], "I–Ti–MeCp": [119, 121]}, "zero_point_energy_eV": 3.172, "atoms_Å": "Ti 0.000 0.000 0.000; C -0.338 2.269 -0.157; C 0.463 1.907 -1.277; C 0.107 2.080 -2.721; C 1.678 1.375 -0.761; C 1.639 1.438 0.660; C 0.389 1.991 1.034; H -1.341 2.696 -0.209; H 0.441 3.075 -3.056; H 0.603 1.328 -3.349; H -0.979 2.019 -2.877; H 2.503 0.989 -1.361; H 2.419 1.100 1.342; H 0.039 2.151 2.054; I 0.074 -1.317 2.103; I -2.326 -0.437 -1.107; I 0.439 -1.666 -1.964"}}, {"species": "Ti(MeCp)I3⁻", "spin": "doublet", "⟨S²⟩_in_ωB97M-V": 0.76, "starts_relaxed": {"by the learned potential": 24, "by DFT": 3}, "in_ωB97X-D3(BJ)": {"parts": [{"part": "Ti", "count": 1, "Hirshfeld_charge_e": 0.18, "Hirshfeld_spin": 0.86}, {"part": "MeCp", "count": 1, "distances_Å": {"Ti–C": [2.309, 2.318, 2.337, 2.367, 2.379]}, "Hirshfeld_charge_e": -0.21, "Hirshfeld_spin": 0.04}, {"part": "I", "count": 2, "distances_Å": {"Ti–I": 2.673}, "Hirshfeld_charge_e": -0.32, "Hirshfeld_spin": 0.03}, {"part": "I", "count": 1, "distances_Å": {"Ti–I": 2.697}, "Hirshfeld_charge_e": -0.34, "Hirshfeld_spin": 0.04}], "angles_degrees": {"I–Ti–I": [98, 100, 106], "I–Ti–MeCp": [113, 117, 120]}, "zero_point_energy_eV": 3.136, "atoms_Å": "Ti 0.000 0.000 0.000; C -0.334 2.355 -0.014; C 0.464 1.990 -1.134; C 0.086 2.135 -2.581; C 1.681 1.455 -0.623; C 1.614 1.463 0.793; C 0.364 2.027 1.167; H -1.348 2.746 -0.068; H 0.305 3.153 -2.946; H 0.641 1.414 -3.199; H -0.988 1.937 -2.717; H 2.490 1.044 -1.226; H 2.357 1.052 1.477; H -0.020 2.111 2.183; I -0.052 -1.344 2.310; I -2.619 -0.069 -0.641; I 0.877 -1.746 -1.824"}}], "notes_on_the_results": {"doubts": ["ωB97M-V lies 0.54 eV outside the other functionals' range for e⁻ + Ti(MeCp)I3 → Ti(MeCp)I2⁻ + I (and over 0.3 eV for the adiabatic electron affinity, the anion's vertical detachment energy and 5 more thresholds), so the main value is unsure. In smaller compounds of transition metals where it did so, CCSD(T) usually lay towards the others.", "The double hybrid lies 0.64 eV outside the other functionals' range for Ti(MeCp)I3 → TiI3 + MeCp (and over 0.6 eV for 2 more thresholds). Either side may be wrong, as where one determinant describes a species badly.", "The spin–orbit shift, which is only rough for a transition metal's ions, is 0.48 eV for e⁻ + Ti(MeCp)I3 → Ti(MeCp)I2 + I⁺ + 2 e⁻.", "The methods disagree on the spin of MeCp⁺: the singlet is lower in ωB97M-V, by up to 0.04 eV. The relaxed MeCp⁺ is taken as the triplet in every method."]}, "run_times": ["ωB97X-D3(BJ) relaxations of a neutral species, with its vibrations, and its single points in four functionals and with spin–orbit coupling, and its ions at that structure, its Hartree–Fock orbitals and its dipole in small fields, in PySCF, 2 runs (16 to 17 atoms): 2,308 to 2,634 s each on 16 vCPUs (AMD EPYC).", "search over the ions' shapes, conformers and spins, with the learned potential OrbMol-v2, 4 runs (4 to 17 atoms): 19 to 146 s each on 4 vCPUs (AMD EPYC).", "ωB97X-D3(BJ) relaxations of a cation, with its vibrations, and its single points in four functionals and with spin–orbit coupling, in PySCF, 2 runs (16 to 17 atoms): 1,570 to 1,626 s each on 16 vCPUs (AMD EPYC).", "ωB97X-D3(BJ) relaxations of an anion, with its vibrations, and its single points in four functionals and with spin–orbit coupling, in PySCF, 2 runs (16 to 17 atoms): 2,393 to 3,434 s each on 16 vCPUs (AMD EPYC, Intel Xeon).", "ωB97X-D3(BJ) relaxations of a neutral species, with its vibrations, and its single points in four functionals and with spin–orbit coupling, and its ions at that structure, its Hartree–Fock orbitals and its dipole in small fields, in PySCF (4 atoms): 1,010 s on 8 vCPUs (AMD EPYC).", "ωB97X-D3(BJ) relaxations of a cation, with its vibrations, and its single points in four functionals and with spin–orbit coupling, in PySCF (4 atoms): 1,263 s on 8 vCPUs (AMD EPYC).", "ωB97X-D3(BJ) relaxations of an anion, with its vibrations, and its single points in four functionals and with spin–orbit coupling, in PySCF (4 atoms): 1,635 s on 8 vCPUs (AMD EPYC).", "ωB97X-D3(BJ) relaxations of a neutral species, with its vibrations, and its single points in four functionals and with spin–orbit coupling, and its ions at that structure, its Hartree–Fock orbitals and its dipole in small fields, in PySCF, 2 runs (1 to 13 atoms): 43 to 669 s each on 4 vCPUs (AMD EPYC).", "ωB97X-D3(BJ) relaxations of a cation, with its vibrations, and its single points in four functionals and with spin–orbit coupling, in PySCF, 2 runs (1 to 13 atoms): 61 to 481 s each on 4 vCPUs (AMD EPYC).", "ωB97X-D3(BJ) relaxations of an anion, with its vibrations, and its single points in four functionals and with spin–orbit coupling, in PySCF, 2 runs (1 to 13 atoms): 39 to 534 s each on 4 vCPUs (AMD EPYC)."]}